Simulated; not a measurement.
{"title": "H₂O breaking the Ge–Si back bond of (*Ge)(*Si)(*SiH)Ge(OH), on Si₀.₅Ge₀.₅(100)-(2×1), with one H on each dimer atom, at site 5", "sort": "cleavage of a back bond", "process": "chemical etching, by neutral molecules or atoms in a vacuum, with no ions, light or solvent", "equation": "(*Ge)(*Si)(*SiH)Ge(OH) + H₂O(g) → (*Ge)(*SiH)Ge(OH)₂ + *SiH", "notation": "A star marks an atom that is bound to the rest of the solid, a dot a dangling bond, and (g) one molecule or atom in the gas.", "surface": "Si₀.₅Ge₀.₅(100)-(2×1), with one H on each dimer atom. On the reacting Ge atom, OH took the place of H.", "molecules": ["H₂O, water"], "series": [{"series": "A molecule breaks one of a surface atom's bonds (the etchant: H₂O; the surface: Si₀.₅Ge₀.₅(100)-(2×1), with one H on each dimer atom; the site: 5; the bond: to *Si (a back bond); the atom's end groups: (OH); the atom's bonds to the solid: 3)", "what_changes": "the proton's relay", "here": "none"}, {"series": "A molecule breaks one of a surface atom's bonds (the etchant: H₂O; the proton's relay: none; the surface: Si₀.₅Ge₀.₅(100)-(2×1), with one H on each dimer atom; the site: 5; the atom's end groups: (OH); the atom's bonds to the solid: 3; the kind of bond: one to the solid)", "what_changes": "the bond", "here": "to *Si (a back bond)"}, {"series": "A molecule breaks one of a surface atom's bonds (the etchant: H₂O; the proton's relay: none; the surface: Si₀.₅Ge₀.₅(100)-(2×1), with one H on each dimer atom; the site: 5; the bond: to *Si (a back bond); the atom's bonds to the solid: 3)", "what_changes": "the atom's end groups", "here": "(OH)"}, {"series": "A molecule breaks one of a surface atom's bonds (the etchant: H₂O; the proton's relay: none; the atom's end groups: (OH); the atom's bonds to the solid: 3; the kind of bond: one to the solid)", "what_changes": "the surface and its site, and where an atom has unlike bonds the one that breaks", "here": "Si₀.₅Ge₀.₅(100)-(2×1), with one H on each dimer atom; site 5; (*Ge)(*Si)(*SiH)Ge(OH); bond to *Si (a back bond)"}, {"series": "A molecule breaks one of a surface atom's bonds (the etchant: H₂O; the proton's relay: none; the surface: Si₀.₅Ge₀.₅(100)-(2×1), with one H on each dimer atom; the site: 5; the atom's end groups at first: (OH); the kind of bond: one to the solid; the earlier steps' gas: H₂O)", "what_changes": "the number of earlier steps on that atom, and where an atom has unlike bonds the one that breaks", "here": "0, (*Ge)(*Si)(*SiH)Ge(OH), bond to *Si (a back bond)"}], "method": {"slab": "The slab was cut from the bulk crystal, with 7 atomic layers and an H-capped back. The lowest 2 layers and their H are held. For this record DFT relaxed all but the 32 held atoms of the slab's 81 (Ge₂₈Si₂₈H₂₄O), in a periodic cell of 11.07 by 11.07 Å at 90° (1.22 nm²) that is 27.5 Å high. The cell's sides and the held atoms' places were set beforehand, with our DFT code, another plane-wave PAW code.", "dft": "Plane-wave PAW DFT in VASP 6.6.1, with a cutoff of 500 eV, a 2×2 mesh of k-points shifted from Γ by 0.5 and 0.5 of a step, Gaussian smearing of 0.01 eV and a dipole correction. Each gas is one molecule in a box, at the same cutoff. The PAW datasets are VASP's Ge_GW, Ge_d, H_GW, O_GW_new and Si, whose projectors are applied in real space on slabs. Of an element's two, the one with the d shell as valence is for its atoms in the bonds that the search named, those that leave, those bound to N, O or F before the step, and a gas's. Structures were converged on r²SCAN+rVV10's own forces, to 0.03 eV/Å unless a doubt says otherwise, by our optimiser, in which a learned potential only chooses the next point. Each energy is then a single point from a fresh start, with its total moment held at a whole number. Where a closed shell on a slab had orbitals that polarise easily, or a narrow gap, a start with opposed moments was tried too, and a triplet if that won, if the gap was narrow or, in r²SCAN+rVV10, if one atom had filled and empty levels close together. A molecule with a small gap was tried at other total moments. Other methods began from r²SCAN+rVV10's moments, and on a slab kept an open shell's total. The lowest state is given, and that search can miss a lower one. The values in HSE06-D3(BJ), rev-vdW-DF2 and RPBE are such single points on r²SCAN+rVV10's structures, and not those methods' own minima or saddles. RPBE has no dispersion term, so can put a state that dispersion binds, as it does a large adsorbed molecule, far too high. Short launches in RPBE start each run, seed its spins, and print the charges of r²SCAN+rVV10's orbitals, which they then hold still. Their energies and forces, of which VASP can warn, aren't used. HSE06's exact exchange is on VASP's coarser grid (PRECFOCK = Fast), which by an estimate puts about 1% of such cases off by 0.02 to 0.05 eV, or over 10% of a small value.", "search": "Paths were searched with the potential PET-MAD (PET-MAD-S 1.6, learned from r²SCAN without spin), with D3(BJ) added. From 1 choice of reacting atoms it relaxed 110 poses with the bonds half made, tried to climb from 16 of them to saddles, and drove the bonds from 10 other starts, and found 23 paths, repeats included. 3 of the lowest paths were then tried in DFT. The record gives one that runs downhill from the gas if there is one, and otherwise the lowest, preferring those without side reactions. Each saddle has a negative curvature in DFT, and was followed down on both sides. A lower path, or another reaction altogether, may exist. Any barrier between the gas and the path's start wasn't searched for in DFT. Beside those counts, a second search from 30 new starts, with another learned potential, offered DFT one further path. The path that is given came from it. The lowest product was also sought by a second search, from new starts.", "clusters": "A value “on a cluster” is the slab's in HSE06-D3(BJ), plus the named method's less HSE06-D3(BJ)'s on H18Ge3O2Si6, which is cut from each structure around the reacting atoms, with H on its 12 cut bonds. A gas is its own cluster. Those runs are PySCF's, all-electron and scalar-relativistic (X2C), with density fitting and no counterpoise correction. The functionals are in x2c-TZVPPall with added diffuse functions, and the VV10 and rVV10 terms are evaluated on densities that were converged without them. Whatever the cluster leaves out, such as most of a molecule's binding by dispersion, stays the hybrid's. As a test of the cut, the change from r²SCAN+rVV10 to HSE06-D3(BJ) in the barrier differs by 0.00 eV between cluster and slab, or 0% of that value. In six steps of deposition, ωB97M-V's values on a cluster lay a mean 0.07 eV (6%) from its values on the whole slab in our DFT code, mostly binding more, and 0.19 eV (25%) for one adsorption.", "zero_point_terms": "They are harmonic, from the vibrations of 14 atoms at and around the reacting bonds, with all the others held. DFT's are from central differences of 0.03 Å, which soften the turning of an X–H, so that a free H₂'s or HF's reads up to about 200i cm⁻¹. "}, "known_errors": ["Where 17 saddles from the same search were set against experiments, mostly for small molecules on silicon and metals, r²SCAN+rVV10's energy from the gas was off by 0.38 eV on average (70% of their mean size), and too low in 16. Against seven measured activation energies of eliminations from silanes, halodisilanes and germanes in the gas, r²SCAN+rVV10 with zero-point terms was off by 0.18 eV on average (8%), and missed our mark on the changes between like reactions (0.28 eV off, or about 100% of their mean size). On those molecules ωB97M-V (7%) and CCSD(T) (5%) met our marks. The highest step of one atom's removal didn't predict the measured activation energies of eight whole etches of Si and SiO₂, and missed our mark. Three of those, all by halogens or their atoms, had a stage for which no path to a stable product was found, and the other five were off by 0.8 eV on average (about 80%). These checks, and any counts of repeated searches, are from calculations in our DFT code, another code. The quickest 26 of 28 steps that were searched afresh in both codes had the same sort of outcome, though in one a search found only a part of the path. Their r²SCAN+rVV10 barriers and other energies differed by a mean 0.018 eV (under 2%), and by at most 0.05 eV but for two reaction energies (0.13 and 0.28 eV), whose searches probably found different products. The other 2 weren't compared.", "In a random 44 steps with a whole barrier, a harder search from another seed moved that by a mean 0.04 eV (3%), and lowered no highest saddle by over 0.05 eV, but in two it found only a barrier 0.3 or 0.5 eV (5 or 48%) higher. Of eight with a partial or stray path, it lowered one by 1.05 eV (75% of those barriers' mean). Of 11 with no barrier, it gave a saddle in one. ", "Energies are electronic ones, extrapolated to no smearing, with no zero-point, thermal or entropy terms and no spin–orbit coupling. They hold for this slab and coverage, and the slab's size wasn't varied for this case."], "doubts": ["The alloy is one random arrangement, with each layer half Ge and every dimer Si–Ge, whereas Ge gathers at a real face."], "reacting_bonds": {"mechanism_searched": "The reacting Ge atom gains OH, and the Si atom from which it parts gains H.", "site_and_mechanism": "directly", "bonds_to_form": ["Ge54–O82", "Si43–H83"], "bonds_to_break": ["O82–H83", "Ge54–Si43"]}, "outcome": "One saddle was found on the path.", "values": [{"quantity": "barrier", "definition": "The energy of the saddle less that of the path's start.", "eV": {"r²SCAN+rVV10": 1.8, "HSE06-D3(BJ)": 1.89, "rev-vdW-DF2": 1.73, "RPBE": 1.76, "ωB97M-V on a cluster": 1.97}, "agreement": "The slab's 3 methods with dispersion span 0.16 eV, or 9% of r²SCAN+rVV10's value.", "zero_point_term_to_add_eV": {"r²SCAN+rVV10": -0.11}}, {"quantity": "saddle's energy from the gas", "definition": "The energy of the saddle less that of the reactants apart. It's negative where the saddle lies below the gas's level.", "eV": {"r²SCAN+rVV10": 1.3, "HSE06-D3(BJ)": 1.43, "rev-vdW-DF2": 1.27, "RPBE": 1.74, "ωB97M-V on a cluster": 1.5}, "agreement": "The slab's 3 methods with dispersion agree on the sign, and span 0.16 eV, or 12% of r²SCAN+rVV10's value. RPBE, without dispersion, has the same sign as r²SCAN+rVV10.", "zero_point_term_to_add_eV": {"r²SCAN+rVV10": -0.04}}, {"quantity": "reverse barrier", "definition": "The energy of the saddle less that of the path's end.", "eV": {"r²SCAN+rVV10": 1.05, "HSE06-D3(BJ)": 1.01, "rev-vdW-DF2": 1.0, "RPBE": 1.03, "ωB97M-V on a cluster": 1.21}, "agreement": "The slab's 3 methods with dispersion span 0.05 eV, or 5% of r²SCAN+rVV10's value.", "zero_point_term_to_add_eV": {"r²SCAN+rVV10": -0.04}}, {"quantity": "adsorption energy", "definition": "The energy of the path's start less that of the reactants apart. It's negative where the gas binds, before it reacts. Only places near the reacting sites were searched.", "eV": {"r²SCAN+rVV10": -0.5, "HSE06-D3(BJ)": -0.45, "rev-vdW-DF2": -0.46, "RPBE": -0.02, "ωB97M-V on a cluster": -0.47}, "agreement": "The slab's 3 methods with dispersion agree on the sign, and span 0.05 eV, or 10% of r²SCAN+rVV10's value.", "zero_point_term_to_add_eV": {"r²SCAN+rVV10": 0.07}}, {"quantity": "reaction energy", "definition": "The energy of the path's end less that of the reactants apart. It's negative where the step releases energy. The product is the minimum in which this path ends, and may not be the lowest.", "eV": {"r²SCAN+rVV10": 0.25, "HSE06-D3(BJ)": 0.43, "rev-vdW-DF2": 0.28, "RPBE": 0.71, "ωB97M-V on a cluster": 0.29}, "agreement": "The slab's 3 methods with dispersion agree on the sign, and span 0.18 eV, or 72% of r²SCAN+rVV10's value. RPBE, without dispersion, has the same sign as r²SCAN+rVV10.", "zero_point_term_to_add_eV": {"r²SCAN+rVV10": 0.01}}], "rate_constants": {"about": "log₁₀ of rates in s⁻¹ over one saddle at one site, by harmonic transition-state theory. Each takes its method's energies, and r²SCAN+rVV10's quantum vibrations of the atoms that the zero-point terms cover, with those under 50 cm⁻¹ raised to that. The spread is that of the methods with dispersion. It isn't the whole error, since tunnelling, other paths, anharmonic motion and the other atoms' entropy are left out. None is given where a barrier is too low for the theory, or from a molecule that the method binds by under 3kT. They haven't been checked against measurements, and aren't rates of growth or etching.", "tables": [{"of": "From the gas over the saddle. It's for a free site and an ideal gas at 1 Torr, and holds while adsorbed molecules mostly desorb again. None is given where they would mostly fill the site.", "rates": [{"celsius": 25, "log10_per_second": {"r²SCAN+rVV10": -19.1, "HSE06-D3(BJ)": -21.4, "rev-vdW-DF2": -18.7, "RPBE": -26.5, "ωB97M-V on a cluster": -22.5}, "spread_in_decades": 3.8}, {"celsius": 250, "log10_per_second": {"r²SCAN+rVV10": -10.2, "HSE06-D3(BJ)": -11.5, "rev-vdW-DF2": -9.9, "RPBE": -14.4, "ωB97M-V on a cluster": -12.1}, "spread_in_decades": 2.2}, {"celsius": 600, "log10_per_second": {"r²SCAN+rVV10": -5.3, "HSE06-D3(BJ)": -6.1, "rev-vdW-DF2": -5.1, "RPBE": -7.8, "ωB97M-V on a cluster": -6.4}, "spread_in_decades": 1.3}]}, {"of": "From the path's start over the saddle. The molecule can desorb instead, so this doesn't rank gases by how readily they react.", "rates": [{"celsius": 25, "log10_per_second": {"r²SCAN+rVV10": -17.1, "HSE06-D3(BJ)": -18.6, "rev-vdW-DF2": -15.9, "RPBE": null, "ωB97M-V on a cluster": -19.9}, "spread_in_decades": 4.0}, {"celsius": 250, "log10_per_second": {"r²SCAN+rVV10": -5.0, "HSE06-D3(BJ)": -5.8, "rev-vdW-DF2": -4.3, "RPBE": null, "ωB97M-V on a cluster": -6.6}, "spread_in_decades": 2.3}, {"celsius": 600, "log10_per_second": {"r²SCAN+rVV10": 1.4, "HSE06-D3(BJ)": 0.9, "rev-vdW-DF2": 1.8, "RPBE": null, "ωB97M-V on a cluster": 0.5}, "spread_in_decades": 1.3}]}, {"of": "Backwards from the path's end over the saddle.", "rates": [{"celsius": 25, "log10_per_second": {"r²SCAN+rVV10": -4.6, "HSE06-D3(BJ)": -3.8, "rev-vdW-DF2": -3.6, "RPBE": -4.2, "ωB97M-V on a cluster": -7.3}, "spread_in_decades": 3.7}, {"celsius": 250, "log10_per_second": {"r²SCAN+rVV10": 2.8, "HSE06-D3(BJ)": 3.2, "rev-vdW-DF2": 3.3, "RPBE": 3.0, "ωB97M-V on a cluster": 1.2}, "spread_in_decades": 2.1}, {"celsius": 600, "log10_per_second": {"r²SCAN+rVV10": 6.7, "HSE06-D3(BJ)": 6.9, "rev-vdW-DF2": 7.0, "RPBE": 6.8, "ωB97M-V on a cluster": 5.8}, "spread_in_decades": 1.2}]}]}, "notes": ["A separate search over sites and conformers found no product of this equation alone that lies more than 0.05 eV below this path's."], "states": {"about": "All of these are r²SCAN+rVV10's, unless a key names another method. An atom's number is its place in the cell, and a bonded neighbour is any atom within about 1.3 times the sum of the covalent radii, which at a saddle can be a mere contact. Energies count from the surface before the step, with any arriving gas far away. An imaginary wavenumber is from DFT's curvature along a direction that the optimiser's model gave, so its size is roughly a lower limit. Stiff vibrations are the harmonic ones above 1300 cm⁻¹, of the atoms around the reacting bonds alone. A slab's gap and edges are those of the whole thin slab at its k-points, surface states and underside included, so they aren't the material's own. Those points omit Γ, so they can overstate even the slab's gap, and serve only to compare states. Where a molecule has no bound empty level, its LUMO is a state of its box. The dipole is the whole cell's, and is positive where its positive end is on top. Bader's charges are left out where their basins were doubtful, and on a slab with covalent bonds between like atoms, where their signs can mislead. Hirshfeld's are on another scale, and are usually several times smaller. ", "in_order": [{"state": "the surface before the step", "is": "a minimum", "lengths_Å": {"Ge54–Si43": 2.4}, "stiff_vibrations_per_cm": [2152, 2174, 3798], "bonded_neighbours_Å": {"Si43": "Si51 2.34, Si35 2.36, Si34 2.38, Ge54 2.40", "Ge54": "O80 1.81, Si43 2.40, Si55 2.48, Ge46 2.45"}, "hirshfeld_charges_e": {"Si43": 0.0, "Ge54": 0.17}, "gap_eV": {"r²SCAN+rVV10": 1.65, "HSE06-D3(BJ)": 2.04}, "band_edges_from_the_vacuum_eV": {"r²SCAN+rVV10": {"highest_filled": -5.05, "lowest_empty": -3.4}, "HSE06-D3(BJ)": {"highest_filled": -5.27, "lowest_empty": -3.23}}, "dipole_e_Å": 0.0}, {"state": "the arriving gas", "is": "a molecule of H₂O", "lengths_Å": {"O82–H83": 0.96}, "stiff_vibrations_per_cm": [1629, 3778, 3882], "bonded_neighbours_Å": {"O82": "H83 0.96, H84 0.96", "H83": "O82 0.96"}, "hirshfeld_charges_e": {"O82": -0.31, "H83": 0.15}, "homo_lumo_gap_eV": {"r²SCAN+rVV10": 7.19, "HSE06-D3(BJ)": 7.95}}, {"state": "the path's start", "is": "a minimum", "energy_eV": -0.5, "lengths_Å": {"Ge54–O82": 3.58, "Si43–H83": 3.65, "O82–H83": 0.96, "Ge54–Si43": 2.39}, "stiff_vibrations_per_cm": [1637, 2153, 2155, 3463, 3793, 3819], "bonded_neighbours_Å": {"Si43": "Si51 2.34, Si35 2.37, Si34 2.38, Ge54 2.39", "Ge54": "O80 1.83, Si43 2.39, Si55 2.47, Ge46 2.45", "O82": "H83 0.96, H84 0.98", "H83": "O82 0.96"}, "hirshfeld_charges_e": {"Si43": 0.01, "Ge54": 0.17, "O82": -0.28, "H83": 0.14}, "gap_eV": {"r²SCAN+rVV10": 1.65, "HSE06-D3(BJ)": 2.04}, "dipole_e_Å": 0.13}, {"state": "the saddle", "is": "a saddle", "energy_eV": 1.3, "lengths_Å": {"Ge54–O82": 1.96, "Si43–H83": 1.88, "O82–H83": 1.15, "Ge54–Si43": 3.36}, "angles_deg": {"H83–O82–Ge54": 90, "Si43–Ge54–O82": 62, "O82–H83–Si43": 167, "Ge54–Si43–H83": 40}, "imaginary_wavenumber_per_cm": 592, "stiff_vibrations_per_cm": [1417, 2114, 2162, 3705, 3773], "bonded_neighbours_Å": {"Si43": "H83 1.88, Si51 2.34, Si34 2.35, Si35 2.35", "Ge54": "O80 1.80, O82 1.96, Si55 2.43, Ge46 2.46", "O82": "H84 0.97, H83 1.15, Ge54 1.96", "H83": "O82 1.15, Si43 1.88"}, "hirshfeld_charges_e": {"Si43": -0.08, "Ge54": 0.29, "O82": -0.19, "H83": 0.04}, "gap_eV": {"r²SCAN+rVV10": 1.45, "HSE06-D3(BJ)": 1.85}, "dipole_e_Å": 0.17}, {"state": "the path's end", "is": "a minimum", "energy_eV": 0.25, "lengths_Å": {"Ge54–O82": 1.8, "Si43–H83": 1.48, "O82–H83": 2.34, "Ge54–Si43": 3.57}, "stiff_vibrations_per_cm": [2158, 2186, 2193, 3772, 3778], "bonded_neighbours_Å": {"Si43": "H83 1.48, Si51 2.34, Si35 2.35, Si34 2.35", "Ge54": "O82 1.80, O80 1.82, Si55 2.44, Ge46 2.51", "O82": "H84 0.97, Ge54 1.80", "H83": "Si43 1.48"}, "hirshfeld_charges_e": {"Si43": 0.06, "Ge54": 0.31, "O82": -0.31, "H83": -0.09}, "gap_eV": {"r²SCAN+rVV10": 1.76, "HSE06-D3(BJ)": 2.16}, "dipole_e_Å": 0.04}]}, "structures": {"about": "Positions in Å of the reacting groups and the atoms that hold them, with the vacuum along +z. The minima and saddles are r²SCAN+rVV10's. The slab is periodic in its plane, so two bonded atoms may be printed a cell apart.", "the path's start": "Si34 5.55 8.30 12.66; Si35 2.77 11.06 12.37; Si43 4.11 9.78 13.85; Ge46 1.28 6.96 13.92; Si51 4.98 11.54 15.13; Ge54 2.24 8.90 15.07; Si55 0.48 10.62 15.07; O80 2.83 8.55 16.77; O82 5.52 8.21 16.35; H83 5.98 8.89 16.85; H84 4.59 8.27 16.65", "the saddle": "Si34 5.57 8.34 12.62; Si35 2.77 10.98 12.43; Si43 4.10 9.68 13.88; Ge46 1.21 6.95 13.98; Si51 5.02 11.49 15.05; Ge54 1.43 8.71 15.68; Si55 0.28 10.78 15.13; O80 0.50 8.31 17.17; O82 3.19 8.61 16.54; H83 3.68 8.95 15.55; H84 3.32 9.30 17.20", "the path's end": "Si34 5.61 8.30 12.56; Si35 2.75 11.03 12.36; Si43 4.20 9.78 13.73; Ge46 1.24 6.99 14.08; Si51 4.99 11.48 15.13; Ge54 1.50 8.76 15.84; Si55 0.28 10.76 15.15; O80 0.34 8.30 17.16; O82 3.03 8.93 16.77; H83 3.32 8.82 14.45; H84 2.79 8.96 17.71"}, "run_times": ["relaxations with the learned potential PET-MAD and D3(BJ) (81 atoms): 46 s on 8 vCPUs (AMD EPYC).", "search for the step's paths with the learned potential PET-MAD and D3(BJ) (84 atoms): 2,205 s on 16 vCPUs (Intel Xeon).", "starts for a second search with the learned potential PET-MAD and D3(BJ) (84 atoms): 316 s on 8 vCPUs (AMD EPYC).", "searches for saddles and their ends with a learned potential, and not DFT (84 atoms): 192 s on one shared H100.", "single points on a second search's paths with the learned potential PET-MAD and D3(BJ) (84 atoms): 31 s on 4 vCPUs (Intel Xeon).", "search for the lowest product with the learned potential PET-MAD and D3(BJ) (84 atoms): 321 s on 16 vCPUs (AMD EPYC).", "first guesses at the step's saddles with the learned potential PET-MAD and D3(BJ) (84 atoms): 222 s on 16 vCPUs (AMD EPYC).", "relaxations with a learned potential, and not DFT (84 atoms): 41 s on one shared H100.", "checks of the proposed structures with the learned potential PET-MAD and D3(BJ) (84 atoms): 22 s on 8 vCPUs (AMD EPYC).", "single points of a molecule or a capped cluster in HSE06-D3(BJ), ωB97M-V, r²SCAN+rVV10, in a triple-zeta basis, in PySCF, 4 runs (26 to 29 atoms): 254 to 383 s each on 16 vCPUs (AMD EPYC, Intel Xeon).", "single points of a molecule or a capped cluster in HSE06-D3(BJ), ωB97M-V, r²SCAN+rVV10, in a triple-zeta basis, in PySCF (3 atoms): 12 s on 8 vCPUs (AMD EPYC)."]}